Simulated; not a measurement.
{"formula": "Co(H2PO4)2·2H2O", "space_group": "P2_1/c", "property": "orbital make-up of the electronic states", "method": {"name": "r²SCAN+U+rVV10 (U = 2.3 eV on Co), with Löwdin's projections of the states", "program": "our DFT code", "known_error": "In our tests on eleven compounds of Cr to Ni, VASP's U, which acts on other orbitals than our DFT code's, gave the d states 1 to 9 points more of the valence edge, in one made the lowest empty state another band's, and moved the d states' centre up by up to 0.4 eV and the anion's p down by up to 0.6 in the five where those were compared, while another choice of orbitals often changes a share by 10 to 60% of itself."}, "notes": ["Our DFT code projects the states on free atoms' orbitals, made orthogonal by Löwdin's method, and our own script averages over energy, so counts and shares are approximate.", "A shell's centre is the mean energy of the middle 80% of its filled states, over all its element's atoms, and its marks are the means around their 10% and 90% points. Its count includes its share of the bonds, so a formally empty shell has one too.", "What a shell has below the lowest energy that is counted, as in the 2s bands of N, O and F, is left out, so its count can be short.", "Energies are from the valence-band top, and states are counted down to −12 eV. A shell may have gaps between its marks, so its centre is a mean and needn't be a level. Weight in a distant band can pull a mark far out, and the centre too.", "The U lowers the filled states of the shell that it acts on and raises the empty ones, so these figures depend on its size.", "The shares of the highest filled and the lowest empty state are means over any states that are degenerate with them. Those within 0.3 eV can differ, since a flatter band nearby can outweigh that state.", "The rest of the states lies in shells that aren't named, such as most elements' outer s, or in no orbital, as between the atoms. Most metals' empty p shells aren't projected on, so their neighbours' counts and shares take in part of that weight.", "The remaining notes are on the crystal's structure and ground state.", "In our tests on oxides, the gap in r²SCAN with a U missed measured ones by 0.5 eV on average, and was about as often too wide as too narrow.", "r²SCAN+U+rVV10 can choose the wrong magnetic order, or give one to a crystal that really has none."], "caution": "The crystal's structure or ground state is in some doubt; see the notes after the results.", "values": {"filled_shells": {"Co 3d": {"electrons_per_atom": 7.2, "centre_eV": -2.02, "lower_mark_eV": -5.0, "upper_mark_eV": -0.1}, "H 1s": {"electrons_per_atom": 0.4, "centre_eV": -7.87, "lower_mark_eV": -9.8, "upper_mark_eV": -4.9}, "P 3p": {"electrons_per_atom": 1.1, "centre_eV": -6.11, "lower_mark_eV": -8.5, "upper_mark_eV": -3.0}, "O 2p": {"electrons_per_atom": 5.0, "centre_eV": -4.02, "lower_mark_eV": -8.2, "upper_mark_eV": -1.4}}, "shares_within_0.3_eV_of_the_valence_band_top_percent": {"Co 3d": 82, "O 2p": 17, "the rest": 1}, "shares_within_0.3_eV_of_the_conduction_band_bottom_percent": {"Co 3d": 96, "O 2p": 3, "the rest": 1}, "shares_of_the_highest_filled_state_percent": {"Co 3d": 76, "O 2p": 22, "the rest": 1}, "shares_of_the_lowest_empty_state_percent": {"Co 3d": 96, "O 2p": 3, "the rest": 1}}, "structure": {"cell": {"a": 5.24, "b": 9.897, "c": 8.603, "beta": 124.45}, "sites": [["Co", "2a", 0, 0, 0], ["H", "4e", 0.1268, 0.2224, 0.5105], ["H", "4e", 0.4548, 0.6106, 0.0984], ["H", "4e", 0.4062, 0.5775, 0.3368], ["H", "4e", 0.4155, 0.0461, 0.7295], ["P", "4e", 0.0907, 0.7152, 0.8375], ["O", "4e", 0.0264, 0.1689, 0.8597], ["O", "4e", 0.1323, 0.6329, 0.3655], ["O", "4e", 0.1458, 0.1669, 0.616], ["O", "4e", 0.4049, 0.6406, 0.9735], ["O", "4e", 0.4709, 0.0379, 0.2075]], "relaxed_in": "r²SCAN+U+rVV10 (U = 2.3 eV on Co)", "starting_structure": "a measured one from the Crystallography Open Database"}, "ground_state": {"method": "r²SCAN+U+rVV10", "program": "our DFT code", "energy_above_hull_meV_per_atom": 0, "magnetic_order": "antiferromagnetic"}, "notes_on_the_results": {"notes": ["The remaining notes are on the crystal's structure and ground state.", "The electrons with a U may settle in several states, and this is the lowest that a search found in this cell."]}, "run_times": {"this_property": ["Our DFT code, r²SCAN+U+rVV10 single point with density of states (42 atoms, 60 k-points, 528-point k-mesh for the density of states, spin-polarised): 5.6 min on 16 vCPUs (AMD EPYC)."]}}